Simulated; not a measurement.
{"formula": "Ca3Y3MgSe8", "space_group": "R-3m", "property": "relaxed structure and formation energy", "method": {"name": "r²SCAN+rVV10", "program": "dft"}, "notes": ["A learned potential took the relaxation's first steps, and DFT finished it. No distortion of lower symmetry was looked for, except any that an order of spins or orbitals brings, so the crystal may be unstable against one.", "The hull is built from a list of measured and predicted phases of these elements, in the same method. Most of those were relaxed by a learned potential and then loosely by DFT, which in a few left the potential's cell as it was.", "In our tests the cohesive energies of 22 transition metals missed by 0.4 eV per atom on average, and a compound carries its elements' errors in proportion.", "The states at the Fermi level are averaged over about 0.1 eV.", "A label such as Se1 counts that element's sites, in the structure's order.", "Our list of phases has no other structure of this formula, so none was compared."], "structure": {"cell": {"a": 8.12, "c": 20.27}, "sites": [["Ca", "9d", 0.5, 0, 0.5], ["Y", "9e", 0.5, 0, 0], ["Mg", "3a", 0, 0, 0], ["Se", "6c", 0, 0, 0.2515], ["Se", "18h", 0.1629, 0.8371, 0.0785]], "relaxed_in": "r²SCAN+rVV10", "before_relaxation": {"source": "a calculated one from the Alexandria database", "space_group": "R-3m", "cell": {"a": 8.185, "c": 20.486}, "sites": [["Ca", "9d", 0.5, 0, 0.5], ["Y", "9e", 0.5, 0, 0], ["Mg", "3a", 0, 0, 0], ["Se", "6c", 0, 0, 0.2517], ["Se", "18h", 0.1627, 0.8373, 0.0782]]}}, "values": {"formation_energy_eV_per_atom": -2.119, "energy_above_hull_meV_per_atom": 31, "cohesive_energy_eV_per_atom": 4.99, "band_gap_eV": 0.0, "states_at_fermi_level_per_eV_per_atom": 0.2, "unenhanced_sommerfeld_coefficient_mJ_per_K2_per_mol_of_atoms": 0.48, "density_g_per_cm3": 4.49, "volume_Å3_per_atom": 25.72, "magnetic_order": "none", "dimensions_of_bonding": 3, "is_polar": false, "nearest_neighbours_Å": {"Mg–Se": 2.79, "Y–Se": 2.86, "Ca–Se": 2.91}, "neighbours": {"Ca": "6 Se (2 at 2.91 and 4 at 2.93 Å) [CaSe₆ octahedron, angles 85 to 95°]", "Y": "6 Se (4 at 2.86 and 2 at 2.87 Å) [YSe₆ octahedron, angles 87 to 93°]", "Mg": "6 Se at 2.79 Å [MgSe₆ octahedron]", "Se1": "3 Y at 2.87 Å and 3 Ca at 2.91 Å", "Se2": "1 Mg at 2.79 Å, 2 Y at 2.86 Å and 2 Ca at 2.93 Å"}, "lowest_mixture_of_other_formulas": [{"formula": "Y3Se4", "space_group": "C2/m", "share_of_atoms": 0.467, "formation_energy_eV_per_atom": -2.182, "structure_is_by_analogy": true}, {"formula": "CaSe", "space_group": "Fm-3m", "share_of_atoms": 0.4, "formation_energy_eV_per_atom": -2.337, "structure_is_from": "the Materials Project"}, {"formula": "MgSe", "space_group": "Fm-3m", "share_of_atoms": 0.133, "formation_energy_eV_per_atom": -1.473, "structure_is_from": "the Materials Project"}], "energy_above_that_mixture_meV_per_atom": 31}, "notes_on_the_results": {"notes": ["Through its 6 Se, Ca shares edges with 4 Ca, 4 Y and 2 Mg, and corners with 6 Y. Through its 6 Se, Y shares edges with 4 Ca, 4 Y and 2 Mg, and corners with 6 Ca. Through its 6 Se, Mg shares edges with 6 Ca and 6 Y.", "The formation energy is relative to fcc Ca, hcp Y (ferromagnetic in r²SCAN+rVV10, unlike the real metal; the moments lower that metal by about 40 meV per Y atom), hcp Mg and trigonal Se.", "No lower state came from starting with parallel spins.", "Its Fermi level lies about 0.5 eV above a gap of about 1.6 eV, with 1 electron between them for every 15 atoms."], "on_the_method": {"known_error": "On compounds with a large volume per atom in our tests, it missed measured formation enthalpies by 0.06 eV per atom and volumes by 1.7% on average. Its competing phases and elements may have used any of our builds. Put on one zero, their energies agreed within 0.13 meV per atom in nine of ten, but about one magnetic run in fifty ended in another state."}}, "run_times": {"relaxation_and_ground_state": ["The learned potential PET-MAD, first guess at the structure, which DFT may not use (15 atoms): 12 s on 4 vCPUs (AMD EPYC).", "r²SCAN+rVV10 single point, 2 runs (15 atoms): 18 s (108 k-points, light settings) and 20 s (3×3×3 k-mesh, spin-polarised) on 4 vCPUs (AMD EPYC).", "r²SCAN+rVV10 single point, 3 runs (15 atoms): from 8 s (108 k-points, spin-polarised, light settings) to 9 s (6×6×6 k-mesh) on 16 vCPUs (AMD EPYC), summing to 25 s.", "r²SCAN+rVV10 relaxation (15 atoms, 100 k-points, 6 steps): 14 s on 16 vCPUs (AMD EPYC).", "r²SCAN+rVV10 single point with band energies (15 atoms, 5×5×5 k-mesh, bands at 65 k-points): 18 s on 16 vCPUs (AMD EPYC).", "Together these used 19 vCPU-minutes."]}}